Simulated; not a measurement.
{"formula": "Co2Pt", "space_group": "I4/mmm", "property": "plasma frequency and Fermi velocity", "method": {"name": "r²SCAN", "program": "The DFT code and BoltzTraP2 26.3.1", "known_error": "In our tests on 28 metals, its plasma frequencies missed the measured ones by 13% in the median and were mostly too high, most of all in the magnets Fe and FeSn, at 1.7 and 2.6 times the measured."}, "notes": ["BoltzTraP2 interpolated the bands from 525 irreducible k-points. The sums over the Fermi surface are at 300 K, without spin–orbit coupling. The plasma frequency is Drude's, unscreened. All electrons are taken to have one mean free path λ, which isn't calculated. Correlations that make electrons heavier are left out.", "These are the figures of the magnetic order that is given, and can change much with that order.", "The remaining notes are on the crystal's structure and ground state.", "r²SCAN puts the magnetic metals Cr, Fe and Co too low in energy beside many of their compounds, so one that has been made can seem unstable, most of all where that element is among its competing phases.", "r²SCAN can give a metal moments that are too large, or that the real one lacks, and can choose the wrong order."], "structure": {"cell": {"a": 2.654, "c": 10.601}, "sites": [["Co", "4e", 0, 0, 0.3232], ["Pt", "2a", 0, 0, 0]], "relaxed_in": "r²SCAN", "starting_structure": "a calculated one from the Alexandria database"}, "values": {"plasma_frequency_eV": 7.07, "rms_fermi_velocity_1e5_m_per_s": 5.62, "resistivity_times_mean_free_path_1e-16_ohm_m2": 6.77, "lowest_plasma_frequency_eV": 6.43, "highest_plasma_frequency_eV": 7.37, "resistivity_times_mean_free_path_along_best_axis_1e-16_ohm_m2": 5.83, "resistivity_times_mean_free_path_along_worst_axis_1e-16_ohm_m2": 9.94, "spin_polarisation_of_current_percent": 39}, "ground_state": {"method": "r²SCAN", "program": "dft", "energy_above_hull_meV_per_atom": 69, "magnetic_order": "ferromagnetic"}, "notes_on_the_results": {"notes": ["The plasma frequency is 7.37 eV in the ab plane and 6.43 along c, with a root mean square of 7.07.", "The resistivity times λ is 5.83 × 10⁻¹⁶ Ω m² in the ab plane and 9.94 along c, with a harmonic mean of 6.77.", "The mean plasma frequency is 5.90 eV for the majority spin and 3.89 eV for the minority spin, which add in squares. In these sums the two spins have 0.14 and 0.61 states per eV and atom, with root-mean-square velocities of 10.8 and 3.44 × 10⁵ m/s. With one relaxation time, the current's spin polarisation is 39%, in favour of the majority spin.", "The remaining notes are on the crystal's structure and ground state.", "Another structure of this formula, one from Alexandria in space group Pnma, lies 29 meV per atom below the crystal."]}, "run_times": {"this_property": ["r²SCAN single point with band energies, 2 runs (3 atoms, 6,561 k-points, spin-polarised): 29 s (bands at 161 k-points) and 32 s (bands at 320 k-points) on 4 vCPUs.", "r²SCAN single point with band energies (3 atoms, 6,561 k-points, bands at 525 k-points, spin-polarised): 20 s on 16 vCPUs (Intel Xeon).", "BoltzTraP2, band interpolation and Boltzmann transport, 2 runs (3 atoms, 12 bands): 19 s (161 irreducible k-points) and 20 s (525 irreducible k-points) on 4 vCPUs (AMD EPYC).", "Together these used 12 vCPU-minutes."]}}